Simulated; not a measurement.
{"formula": "ErMo(CN)8·4H2O", "space_group": "P4/nmm", "property": "band gap", "method": {"name": "HSE06, without phonons or spin–orbit coupling", "program": "our DFT code", "known_error": "In our one test on a magnet of a 4d or 5d metal HSE06's gap was about 2 eV wider than the measured one, and in 44 magnetic insulators of 3d metals it missed by 0.7 eV on average."}, "notes": ["Real 4f levels can lie within the gap, and absorb light below it.", "An atomic sphere holds only a third to three quarters of a 4d or 5d ion's spin.", "The remaining notes are on the crystal's structure and ground state.", "Er is calculated as trivalent, with its 4f electrons held in the core, so their moment and levels are left out. Its PAW file is pslibrary's, regenerated with an added f projector that was set by agreement with VASP.", "r²SCAN+rVV10 can choose the wrong magnetic order, or give one to a crystal that really has none."], "values": {"band_gap_eV": 2.35, "gap_type": "indirect", "valence_top_at": "R", "conduction_bottom_at": "Γ", "least_direct_gap_eV": 2.4, "least_direct_gap_at": "X", "sizes_of_the_largest_moments_within_atomic_spheres_μB": {"Mo": 0.52}}, "structure": {"origin_choice": 2, "cell": {"a": 10.398, "c": 7.657}, "sites": [["Er", "2c", 0.25, 0.25, 0.2926], ["Mo", "2a", 0.75, 0.25, 0], ["C", "8i", 0.25, 0.5526, 0.0802], ["C", "8i", 0.25, 0.6295, 0.7723], ["O", "8j", 0.1147, 0.1147, 0.4508], ["N", "8i", 0.25, 0.0524, 0.1298], ["N", "8i", 0.25, 0.5661, 0.6482], ["H", "16k", 0.0432, 0.1501, 0.5186]], "relaxed_in": "r²SCAN+rVV10", "starting_structure": "a measured one from the Crystallography Open Database"}, "ground_state": {"method": "r²SCAN+rVV10", "program": "our DFT code", "energy_above_hull_meV_per_atom": 380, "band_gap_eV": 1.34, "magnetic_order_without_4f_moments": "antiferromagnetic"}, "run_times": {"this_property": ["Our DFT code, HSE06 single point with band energies (60 atoms, 8 k-points, bands at 2 k-points, spin-polarised): 6.3 min on 32 vCPUs (AMD EPYC)."]}}